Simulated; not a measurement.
{"formula": "Zr4C3N", "space_group": "Pm-3m", "property": "phonon-limited electrical resistivity", "method": {"name": "Harmonic phonons and their coupling to the electrons by linear response in r²SCAN, without spin–orbit coupling, and then the Boltzmann equation, whose result our own script scales to the converged plasma energy", "program": "dft", "known_error": "In our tests it gave 0.35 to 1.6 times the measured resistivities of 37 compounds, and typically 0.85 times."}, "notes": ["The mesh of phonons stands for a supercell 14 Å wide. The electrons' smearing of 0.4 eV, with which the phonons were calculated, can hide a weak charge-density wave. For the sums over the Fermi surface, the phonons and their coupling were interpolated onto a much denser mesh.", "The wire is a square one along an edge of the cubic cell, whose walls scatter every electron diffusely. Wires in other directions may differ: in our two tests on cubic metals, they gave up to 7% more in NiAl, and about twice as much in ReO₃.", "In our tests on 20 superconductors, λ in r²SCAN was typically 1.5 times the value inferred from experiment."], "caution": "Some of these results are doubtful; see the notes after them.", "structure": {"cell": {"a": 4.68}, "sites": [["Zr", "1a", 0, 0, 0], ["Zr", "3c", 0, 0.5, 0.5], ["C", "3d", 0.5, 0, 0], ["N", "1b", 0.5, 0.5, 0.5]], "relaxed_in": "r²SCAN", "starting_structure": "a calculated one from the Alexandria database"}, "values": {"resistivity_300K_microohm_cm": 17, "resistivity_rise_300K_percent_per_K": 0.49, "resistivity_77K_microohm_cm": 1.1, "resistivity_of_8nm_wire_along_best_of_three_axes_300K_microohm_cm": 31, "current_weighted_mean_free_path_300K_nm": 11, "drude_lifetime_300K_fs": 13, "electronic_thermal_conductivity_by_wiedemann_franz_300K_W_per_m_K": 42, "plasma_energy_eV": 4.7, "root_mean_square_fermi_speed_1e6_m_per_s": 0.77, "states_of_both_spins_at_fermi_level_per_eV_per_atom": 0.18, "electron_phonon_coupling_lambda": 0.37, "transport_electron_phonon_coupling": 0.44, "phonon_energy_below_which_half_of_the_transport_coupling_lies_meV": 56, "phonon_energy_below_which_half_of_the_resistivity_at_77K_lies_meV": 21}, "ground_state": {"method": "r²SCAN", "program": "dft", "energy_above_hull_meV_per_atom": 0, "magnetic_order": "none"}, "notes_on_the_results": {"notes": ["In μΩ cm, the resistivity is 1207 times the transport coupling, λ_tr, over the square of the plasma energy in eV, times 0.76 for how fully 300 K excites the phonons, and times 0.95 for the rest: the current favours the states that scatter least, and the bands change within kT of the Fermi level. The rise with temperature and the value at 77 K are by Ziman's formula, which at 77 K lay 10 to 80% above the full Boltzmann equation in our tests.", "The mean free path isn't scaled to the converged plasma energy, and its convergence with the mesh for the Fermi surface wasn't checked. With an eighth of the points on the mesh for the Fermi surface, the resistivity comes out 1% lower, and the wire's differs by 1%. The full mesh's density of states is within 3% of the converged one. The phonons' own mesh wasn't refined. The phonons were calculated directly at none of the wavevectors that would double the primitive cell, so an instability there could be missed."]}, "run_times": {"this_property": ["r²SCAN single point, 2 runs (8 atoms): 5 s (5×5×5 k-mesh) and 8 s (864 k-points) on 4 vCPUs (AMD EPYC).", "r²SCAN relaxation (8 atoms, 500 k-points, 2 steps): 8 s on 4 vCPUs (AMD EPYC).", "r²SCAN DFPT electron–phonon coupling with its ground state, Boltzmann resistivity and Eliashberg equations (8 atoms, 6×6×6 k-mesh, 3×3×3 q-mesh, 18×18×18 fine k- and q-mesh): 6.7 min on 16 vCPUs (AMD EPYC).", "Together these used 1.8 vCPU-hours."]}}